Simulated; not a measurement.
{"step": "Ni(iPr-dad)2* → Ni(iPr-dad)* + iPr-dad*", "covered_by": "Si*, 4 in the cell, or 2.6 a nm²", "abbreviations": {"iPr-dad": "1,4-diisopropyl-1,4-diazabutadiene, C8H16N2"}, "face": "NiSi(111)", "about": "Part of a network of reactions for the thermal atomic layer deposition of NiSi on itself. The slab was cut from the crystal at rev-vdW-DF2's lattice (a = 5.156, b = 3.364, c = 5.600 Å), and is 8.2 Å thick, with its lowest 57% of atoms held and Ni and Si outermost. In rev-vdW-DF2 it had the lowest surface energy, by only 1 to 3%, of 39 endings of 9 low-index faces that aren't polar, each in its smallest cell, at chemical potentials midway between those of the film's equilibria with its two neighbouring solids. In rev-vdW-DF2's tests of this slab with Cl, CO and an adatom, a finer k-mesh than the energies' moved an energy of adsorption by up to 0.01 eV (0.8%), a wider cell (where the site was the same) by 0.009 eV (0.7%), and more held layers by 0.03 eV (2.3%), where the percentages are of those energies' mean size.", "method": "Plane-wave PAW DFT in our DFT code. rev-vdW-DF2 made the structures and vibrations, from starts that learned potentials proposed, and r²SCAN+rVV10, optB88-vdW and RPBE are single points on those structures. optB88-vdW is close kin to rev-vdW-DF2, so their agreement shows little. RPBE has no dispersion, so it binds large fragments too weakly, to the slab and to each other. A star marks what is adsorbed. Energies are electronic, with no zero-point energy unless they say so. PET-MAD ran with D3 dispersion. The slab is Ni56Si64, with its lowest 68 atoms held, in a cell of 1.54 nm² by 30 Å, with a dipole correction. Its k-mesh is 2×2 shifted for structures and 3×3 shifted for energies, which are extrapolated from a Gaussian smearing of 0.2 eV. Each energy had a search for lower electronic states. rev-vdW-DF2's also tested for a magnet, and the other methods have spin only where it found one. In a bond or a structure the slab's atoms are marked (s) and the layer's (l), and z is from the slab's highest atom under the layer alone. Atoms count as bonded within 1.22 times the sum of their covalent radii plus 0.1 Å, and hollows of different stacking aren't told apart. Wavenumbers are with the slab held still, so by the reduced mass the stretch of a bond to one of its atoms is too low, by up to about half where that atom is much the lighter. The layer is held still too, so the stretch of a heavy atom's bond to one of its light atoms can be several times too low. The layer serves as the surface. Its atoms stay near their places in the lowest arrangement found in which all touch the slab, and none of the slab's moves by over about 1.8 Å. Each energy is taken against that layer alone. Whatever the equation names is added to the whole layer. Whether such a layer would form, or last at a process's temperature, isn't tested here. Each reactant and product is at its lowest found, in a cell of its own with the whole layer. But Ni(iPr-dad)2* was sought by landing the free molecule, so a lower form may lie behind a barrier. A path may pass through such a form, and the values still count from the given one.", "the_layer_alone_in_rev-vdW-DF2": {"copies_by_their_bonds": {"Si to 2 Ni and 3 Si": 4}}, "search": "The learned potential PET-MAD began 64 scans, and refined the lowest. DFT tried 1 of its lowest paths, and a lower one may exist. Moves between sites are taken to be faster than the step.", "known_errors": ["Against 15 barriers of small molecules on Ru, Rh, Ir and NiAl, derived from measurements (three are those of functionals that match molecular beams, one of them RPBE), the mean absolute error was 0.41 eV (46% of the mean size) in rev-vdW-DF2, 0.50 (55%) in r²SCAN+rVV10, 0.35 (39%) in optB88-vdW and 0.16 (18%) in RPBE. On average rev-vdW-DF2 put the 7 from the gas 0.56 eV (77%) too low, the 5 splittings on the surface 0.29 eV (31%) too low and the 3 recombinations 0.28 eV (22%) too high. In rev-vdW-DF2, 29 differences between them of over 0.2 eV (0.87 on average) were 58% off, and 86% had the right sign. So rev-vdW-DF2 missed our pass mark (0.2 eV and 25%, with differences under 50% off and 85% right in sign). RPBE met it. Trends between faces are barely tested. No measured case had a halogen, a precursor or a large ligand, or was on Mo or a silicide.", "In all 26 whole reactions that were checked against tabulated enthalpies (of metal halides, carbonyls and RuO₄), all four methods put the way from the gaseous precursor to the film too far uphill, by a mean 1.6 to 1.9 eV a molecule (47% to 57% of the mean size). Their spread doesn't show this error, and how it's shared among the steps is unknown.", "That check is of clean faces. Among spectators only two values were checked, water's binding among O on Ru and CO's barrier to burning among O on Rh (with 0.44 of a layer, against the measured 0.5), and the mean absolute error was 0.18 eV (20% of the mean size) in rev-vdW-DF2, 0.33 (37%) in r²SCAN+rVV10, 0.18 (21%) in optB88-vdW and 0.27 (30%) in RPBE. These are too few for a pass.", "A lower arrangement may exist. A fragment that is no step's reactant has seldom had such a start.", "Of 161 random states and tops on covered faces, a search twice as long from another seed found one lower by over 0.1 eV for 29 (18%), by 1.12 eV at most, and only a higher one for 25. It found one for 1 of the 2 that had none.", "In 14 random cases with no spin in the narrower cells, VASP's r²SCAN+rVV10 gave the saddles' heights over their two ends within 0.008 eV of this program's on average (1.0% of their mean size), and 0.04 eV at worst."], "outcome": "The top is a saddle that was converged on DFT's forces, with a negative curvature along its mode. DFT relaxations from its two sides gave the structures before and after it. Those could stop at 0.05 eV/Å, so either may be a shelf and no true minimum. It's the highest point of a path of several stages, not all of which DFT followed.", "top_above_the_reactants_eV": {"covered": {"rev-vdW-DF2": 0.54, "r²SCAN+rVV10": 0.45, "optB88-vdW": 0.56, "RPBE": 0.7, "range": "0.25 eV, 44% of their mean size (0.11 eV without RPBE)"}}, "top_above_the_free_molecule_eV": {"covered": {"rev-vdW-DF2": -1.26, "r²SCAN+rVV10": -1.35, "optB88-vdW": -1.52, "RPBE": 1.28, "range": "2.80 eV, 207% of their mean size (0.26 eV without RPBE)", "signs": "differ, but only by RPBE's"}, "clean": {"rev-vdW-DF2": -1.93, "r²SCAN+rVV10": -2.17, "optB88-vdW": -2.13, "RPBE": 0.63}}, "rise_of_the_top_from_the_clean_face_eV": {"rev-vdW-DF2": 0.66, "r²SCAN+rVV10": 0.82, "optB88-vdW": 0.61, "RPBE": 0.65, "range": "0.21 eV, 31% of their mean size (0.21 eV without RPBE)", "signs": "agree"}, "rates": {"about": "By transition-state theory, at kT/h over the highest in free energy of the top and the two sides, with no tunnelling, diffusion or count of equivalent paths. Where two fragments meet, a constant is per site, and is to be multiplied by both coverages. The adsorbate's atoms vibrate harmonically on a rigid slab, with imaginary modes and those under 50 cm⁻¹ raised to that, which understates the entropy of what is loosely bound. They leave out the layer's own vibrations and the entropy of its arrangements. The products apart have no energy here, so no rise to them is counted.", "°C": [200, 300, 400], "forward": {"rev-vdW-DF2_zero_point_change_to_the_top_eV": -0.04, "rev-vdW-DF2_prefactor_over_the_top_at_300_°C_per_s": "1.5e+12", "log10_rate_constant_per_s": {"rev-vdW-DF2": [6.8, 7.8, 8.5], "r²SCAN+rVV10": [7.8, 8.6, 9.1], "optB88-vdW": [6.6, 7.6, 8.3], "RPBE": [5.1, 6.4, 7.3], "range": [2.7, 2.2, 1.8], "range_without_RPBE": [1.2, 1.0, 0.8]}}, "from_the_gas": {"about": "Of an ideal gas that is trapped at every collision, and then either leaves or takes this step, on 15 sites a nm².", "collisions_per_site_and_s_at_10_Pa": [4400.0, 4000.0, 3700.0], "log10_chance_per_collision": {"rev-vdW-DF2": [0.0, 0.0, 0.0], "r²SCAN+rVV10": [0.0, 0.0, 0.0], "optB88-vdW": [0.0, 0.0, 0.0], "RPBE": [-20.7, -18.2, -16.4], "range": [20.7, 18.2, 16.4], "range_without_RPBE": [0.0, 0.0, 0.0]}}}, "in_rev-vdW-DF2": {"apart": {"Ni(iPr-dad)2*": "Ni to 1 Si"}, "along_the_path": {"before": {"eV_against_the_top_on_the_structures_mesh": -0.32, "parting_Ni1–C41_Å": 2.15, "bonded": "Ni to 1 Si; N to 1 Si; N to 1 Ni"}, "top": {"eV_against_the_top_on_the_structures_mesh": 0.0, "parting_Ni1–C41_Å": 2.17, "bonded": "Ni to 1 Si; N to 1 Si; N to 1 Ni"}, "after": {"eV_against_the_top_on_the_structures_mesh": -0.87, "parting_Ni1–C41_Å": 4.24, "bonded": "Ni to 1 Ni and 3 Si; N to 1 Si; N to 1 Ni"}}, "at_the_top": {"bonds_to_the_slab_Å": {"Ni1–Si(l)": [2.15], "N38–Si(s)": [1.78], "N43–Ni(s)": [1.99]}, "own_bonds_Å": {"C2–C6": 1.53, "C6–C8": 1.53, "Ni1–N12": 2.02, "C6–N12": 1.48, "N12–C13": 1.31, "C13–C15": 1.43, "Ni1–N17": 2.0, "C15–N17": 1.31, "N17–C18": 1.48, "C18–C20": 1.53, "C18–C24": 1.53, "C28–C32": 1.52, "C32–C34": 1.53, "C32–N38": 1.49, "Ni1–C39": 2.22, "N38–C39": 1.38, "Ni1–C41": 2.17, "C39–C41": 1.43, "C41–N43": 1.37, "N43–C44": 1.48, "C44–C46": 1.53, "C44–C50": 1.53}, "bader_charge_e": -0.99, "bader_charges_e": {"Ni1": 0.29, "C2": 0.03, "C6": 0.34, "C8": 0.01, "N12": -1.07, "C13": 0.54, "C15": 0.55, "N17": -1.07, "C18": 0.34, "C20": 0.01, "C24": 0.03, "C28": 0.02, "C32": 0.33, "C34": 0.02, "N38": -1.41, "C39": 0.33, "C41": 0.36, "N43": -1.03, "C44": 0.35, "C46": 0.01, "C50": 0.01}, "work_function_eV": {"the_layer_alone": 4.86, "with_it": 3.6}, "wavenumbers_cm-1": "6 41 50 51 58 66 69 74 80 83 97 104 111 114 121 131 156 159 168 175 185 211 214 222 223 235 238 246 249 256 268 278 291 299 315 319 331 347 378 393 403 413 417 452 455 461 471 546 581 585 616 675 702 731 801 813 815 818 848 852 891 896 903 905 906 912 919 921 922 924 926 983 993 999 1048 1068 1087 1093 1094 1104 1109 1123 1141 1143 1143 1146 1158 1179 1223 1248 1262 1266 1296 1297 1301 1319 1335 1335 1339 1342 1342 1353 1358 1360 1363 1366 1385 1386 1398 1419 1421 1421 1425 1427 1428 1429 1431 1439 1440 1441 1444 1445 1447 1453 1454 1463 1549 2838 2902 2920 2921 2927 2929 2932 2935 2938 2943 2945 2945 2988 2993 2993 2996 2997 2998 3000 3002 3004 3006 3008 3009 3009 3013 3017 3018 3024 3030 3037 3065", "structure_Å": "Ni1 0.00 0.00 2.49; C2 3.64 0.24 4.75; H3 4.65 0.63 4.51; H4 3.76 -0.52 5.53; H5 3.04 1.07 5.15; C6 3.01 -0.35 3.48; H7 3.11 0.39 2.66; C8 3.74 -1.63 3.07; H9 3.72 -2.37 3.89; H10 4.79 -1.41 2.82; H11 3.27 -2.08 2.19; N12 1.56 -0.61 3.61; C13 1.18 -1.39 4.59; H14 1.88 -1.79 5.34; C15 -0.20 -1.76 4.63; H16 -0.56 -2.45 5.40; N17 -0.97 -1.28 3.68; C18 -2.37 -1.75 3.62; H19 -2.82 -1.19 2.79; C20 -2.42 -3.25 3.29; H21 -1.80 -3.48 2.41; H22 -3.45 -3.55 3.06; H23 -2.06 -3.85 4.14; C24 -3.14 -1.45 4.91; H25 -4.21 -1.63 4.75; H26 -2.81 -2.10 5.73; H27 -3.01 -0.41 5.23; C28 2.65 3.48 3.42; H29 2.46 2.83 4.29; H30 3.06 2.86 2.61; H31 3.41 4.22 3.71; C32 1.38 4.20 2.99; H33 1.67 4.94 2.22; C34 0.71 4.95 4.14; H35 -0.17 5.50 3.78; H36 0.38 4.24 4.92; H37 1.41 5.66 4.59; N38 0.41 3.30 2.30; C39 -0.01 2.17 2.97; H40 0.49 1.98 3.92; C41 -1.34 1.67 2.83; H42 -1.78 1.28 3.75; N43 -2.22 2.18 1.90; C44 -3.50 2.63 2.49; H45 -4.14 2.93 1.64; C46 -3.32 3.88 3.36; H47 -4.29 4.25 3.71; H48 -2.83 4.68 2.79; H49 -2.70 3.65 4.24; C50 -4.28 1.53 3.22; H51 -3.83 1.28 4.20; H52 -5.30 1.89 3.41; H53 -4.34 0.62 2.61; Si(l) -0.24 0.40 0.39; Si(s) -0.24 3.91 0.76; Ni(s) -1.76 2.36 -0.02"}}, "notes": ["Ni(iPr-dad)2* is bound differently on the clean face (Ni to 1 Si; N to 1 Si (×2); C to 1 Si), so the two faces' values are of unlike states.", "In RPBE the reactant lies above the free molecule at this structure, so barriers and rates from that state mean little there."], "doubts": ["Some of these results are doubtful; see the notes after them."], "notes_on_the_results": {"doubts": ["On a rigid slab the saddle has no imaginary mode, so its lowest one is left out of the rates.", "The top moves an atom of the slab or the layer by 0.91 Å, so it doesn't simply lie on the face as that was cut."]}, "run_times": ["a search for a fragment's layers with the learned potential PET-MAD (148 atoms): 4,664 s on 16 vCPUs (AMD EPYC).", "anneals by molecular dynamics, and relaxations with a learned potential, and not DFT (124 atoms): 151 s on one shared H100.", "relaxations with a learned potential, and not DFT (124 atoms): 2 s on one shared H100.", "rev-vdW-DF2 relaxation of a slab in our DFT code, 3 runs (124 atoms): 121 to 141 s each on 16 vCPUs (AMD EPYC).", "rev-vdW-DF2 single point on a slab in our DFT code, with a search for lower electronic states, 3 runs (124 atoms): 108 to 1,110 s each on 16 vCPUs (AMD EPYC, Intel Xeon).", "a search for a fragment's poses with the learned potential PET-MAD (177 atoms): 3,371 s on 16 vCPUs (Intel Xeon).", "a search for a step's saddles with the learned potential PET-MAD (177 atoms): 12,305 s on 16 vCPUs (Intel Xeon).", "rev-vdW-DF2 search for a saddle and its ends in our DFT code, with the learned potential PET-MAD choosing the steps (177 atoms): 8,116 s on 16 vCPUs (Intel Xeon).", "r²SCAN+rVV10 single point on a slab in our DFT code, with a search for lower electronic states, 2 runs (124 to 177 atoms): 325 to 975 s each on 16 vCPUs (AMD EPYC, Intel Xeon).", "optB88-vdW single point on a slab in our DFT code, with a search for lower electronic states, 2 runs (124 to 177 atoms): 136 to 367 s each on 16 vCPUs (AMD EPYC, Intel Xeon).", "RPBE single point on a slab in our DFT code, with a search for lower electronic states, 2 runs (124 to 177 atoms): 50 to 85 s each on 16 vCPUs (AMD EPYC).", "rev-vdW-DF2 single point on a slab in our DFT code, with a search for lower electronic states (177 atoms): 284 s on 32 vCPUs (AMD EPYC).", "a run of our DFT code that needed more memory, 9 runs (177 atoms): 271 to 1,620 s each on 16 vCPUs (AMD EPYC, Intel Xeon).", "rev-vdW-DF2 force constants of an adsorbate by finite differences in our DFT code, 9 runs (177 atoms): 987 to 2,900 s each on 32 vCPUs (AMD EPYC, Intel Xeon)."]}